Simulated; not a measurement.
{"formula": "Lu3AlO6", "space_group": "Cmc2_1", "property": "piezoelectric response", "method": {"name": "r²SCAN, from the Berry phases and stresses of strained cells, the Born charges and the vibrations at Γ, at 0 K", "program": "dft", "known_error": "In our tests of r²SCAN on three crystals like wurtzite, d₃₃ was 2 to 20% from the measured one, and a soft crystal's coefficients, or those whose electrons' and atoms' parts largely cancel, can be much further off."}, "notes": ["The coefficients are the independent ones of one domain, in Voigt's notation, with x along a and y in the plane of a and b. e is for a held strain, and d for a free crystal. Both change sign in the inverted crystal.", "The remaining notes are on the crystal's structure and ground state.", "The gap in r²SCAN is typically 20 to 30% too narrow, by our tests."], "values": {"largest_longitudinal_e_C_per_m2": 0.45, "largest_longitudinal_d_pC_per_N": 2.9, "largest_shear_d_pC_per_N": 6.6, "size_of_hydrostatic_d_pC_per_N": 0.3, "largest_longitudinal_g_mV_m_per_N": 24.3, "largest_thickness_coupling_k2_percent": 0.6, "largest_shear_thickness_coupling_k2_percent": 2.2, "largest_clamped_film_e31f_C_per_m2": 0.49, "largest_harvesting_figure_GPa": 2.1, "e_C_per_m2": {"e15": 0.41, "e24": 0.24, "e31": -0.06, "e32": -0.36, "e33": 0.45}, "d_pC_per_N": {"d15": 6.6, "d24": 3.5, "d31": -0.3, "d32": -1.9, "d33": 1.9}, "elastic_constants_GPa": {"C11": 303, "C12": 86.8, "C13": 101, "C22": 278, "C23": 102, "C33": 343, "C44": 68.8, "C55": 61.4, "C66": 56.7}}, "structure": {"cell": {"a": 8.642, "b": 10.806, "c": 5.269}, "sites": [["Lu", "4a", 0, 0.1023, 0], ["Lu", "8b", 0.192, 0.3947, 0.0486], ["Al", "4a", 0, 0.3049, 0.5818], ["O", "4a", 0, 0.2852, 0.2499], ["O", "4a", 0, 0.4572, 0.7091], ["O", "8b", 0.1553, 0.2367, 0.7508], ["O", "8b", 0.1609, 0.0178, 0.2749]], "relaxed_in": "r²SCAN", "starting_structure": "a calculated one from the Materials Project"}, "ground_state": {"method": "r²SCAN", "program": "dft", "energy_above_hull_meV_per_atom": 30, "magnetic_order": "none"}, "notes_on_the_results": {"notes": ["The longitudinal e is largest in size along (x, y, z) = (0.44, 0.00, 0.90), at +0.45 C/m². Of that, +0.12 comes from the electrons with the atoms held, and +0.33 from the atoms' shifts, to which the vibration at 173 cm⁻¹ (83% O and 11% Lu, by kinetic energy) gives +0.35.", "A plate's most nearly longitudinal thickness vibration has a coupling k² of up to 0.6%, with the plate's normal along (x, y, z) = (0.61, 0.00, 0.79). Along it, the static permittivity with the cell held is 13.3, and the stiffness against stretching is 282 GPa. A shear thickness vibration's k² is up to 2.2%, with the normal along a. Its motion is along (x, y, z) = (0.00, 0.00, 1.00), with an e of 0.41 C/m² in size and a stiffness at zero field of 61.4 GPa. The static permittivity along that normal is 13.6.", "In a film that its substrate holds in the plane, the transverse coefficient e₃₁,f, which is the charge on its faces for a stretch in the plane, is up to 0.49 C/m² in size, with the film's normal along c. With that normal, e₃₁,f is −0.49 C/m² for a stretch along (x, y, z) = (0.00, 1.00, 0.00), against −0.19 for one across that. Of the −0.49, −0.18 comes from the electrons with the atoms held, and −0.31 from the atoms' shifts, to which the vibration at 173 cm⁻¹ (83% O and 11% Lu, by kinetic energy) gives −0.72. The harvesting figure e₃₁,f²/ε is up to 2.1 GPa, with the normal along c, where the film's relative permittivity is 13.2.", "In size, the largest longitudinal d is 2.9 pC/N, along (x, y, z) = (0.72, 0.00, 0.69). The largest voltage coefficient g of a plate with electrodes on its faces, which is d over the free crystal's permittivity, both along its normal, is 24.3 mV m/N, along (x, y, z) = (0.71, 0.00, 0.70). The largest shear coefficient of any cut is 6.6 pC/N in size, with the field along a, and the shear in a plane that contains the field. The hydrostatic coefficient, which is the polarisation that an equal pressure on all sides gives, is 0.3 pC/N in size. For a field along the polar axis, in whichever sense gives the larger result, the least of the three principal strain coefficients is −1.9 pC/N."]}, "run_times": {"this_property": ["r²SCAN DFPT Γ-point phonons, permittivity and Born charges with their ground state (20 atoms, 48 k-points, further k-points of its own for the field's response): 64 s on 16 vCPUs (AMD EPYC).", "r²SCAN single point with Berry-phase polarisation, 7 runs (20 atoms, 80 k-points): 34 to 41 s each on 4 vCPUs (AMD EPYC), summing to 4.4 min.", "Together these used 35 vCPU-minutes."]}}